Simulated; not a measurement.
{"formula": "Tl2InNpBr8", "space_group": "P2/m", "property": "Mössbauer parameters", "of": {"nucleus": "237Np"}, "method": {"name": "r²SCAN", "program": "dft", "known_error": "In our tests its isomer shifts missed 6 measured ones by 6 mm/s on average, of a range of 92."}, "notes": ["The parameters are for atoms at rest. They are calculated with harder PAW data than usual. Velocities are for the γ ray of 59.54 keV. They are calculated without the U, on the structure and in the magnetic order that r²SCAN+U gave. The coupling is eQVzz, for the ground level's tabulated quadrupole moment Q of +3886 mb (Stone, IAEA, INDC(NDS)-0833, 2021).", "The isomer shift is against NpAl₂, from the density at the nucleus by a straight line that is fitted to the measured shifts of 6 sites. So few sites, of which only one is in a metal, make the known error itself unsure. The one of Np(VI) was missed by 16 mm/s when it was left out of the fit. We haven't compared this nucleus's calculated couplings with measured ones.", "Spin–orbit coupling is left out, which can move the gradients at and beside Tl, In and Np. In our tests it moved some heavy elements' by next to nothing, and Bi's in Bi₂Se₃ by over half.", "The gradients are those of the magnetic state, whose order, uneven filling of the orbitals or slight distortion can give a site a gradient or an asymmetry that the structure's symmetry forbids.", "The remaining notes are on the crystal's structure and ground state.", "The ground state's moments on neptunium are the spins alone, without the orbital moments that spin–orbit coupling brings. The real moments on neptunium, and their order, may be quite different, or they may vanish.", "With spin–orbit coupling a gap in r²SCAN+U is usually too narrow, so it needn't be nearer the real one than the gap without.", "r²SCAN+U can choose the wrong magnetic order, or give one to a crystal that really has none."], "caution": "The crystal's structure or ground state is in some doubt; see the notes after the results.", "values": {"sites": {"Np": {"isomer_shift_mm_per_s": 30, "quadrupole_coupling_mm_per_s": null}}}, "structure": {"cell": {"a": 6.979, "b": 8.587, "c": 7.491, "beta": 91.66}, "sites": [["Tl", "2i", 0, 0.2378, 0], ["In", "1g", 0.5, 0, 0.5], ["Np", "1h", 0.5, 0.5, 0.5], ["Br", "2m", 0.3136, 0, 0.1992], ["Br", "2n", 0.2731, 0.5, 0.1719], ["Br", "4o", 0.2657, 0.2384, 0.6261]], "relaxed_in": "r²SCAN+U (U = 1 eV on Np)", "starting_structure": "a calculated one from the Alexandria database"}, "ground_state": {"method": "r²SCAN+U", "program": "dft", "energy_above_hull_meV_per_atom": 75, "magnetic_order": "ferromagnetic", "kind_of_order_is_decided_in_this_method": false}, "notes_on_the_results": {"notes": ["At Np the calculation gives a quadrupole coupling eQVzz of +41.16 mm/s, from Vzz = +21.0 at 86° to its shortest bond (to Br) and η = 0.11, with Vzz in 10²¹ V/m².", "No quadrupole coupling is given as a value, since the f shell may be partly filled, and this calculation can't be relied on for which of its orbitals are filled.", "No hyperfine field is given, since at Np it usually comes mostly from the 5f electrons' orbital moment, which needs spin–orbit coupling.", "The remaining notes are on the crystal's structure and ground state.", "The magnetic order is undecided, since the lowest states are too close to rank with confidence.", "The gap depends on the order: in r²SCAN+U and on the same k-points, another state, with opposed spins and no net moment, has a gap that is 0.05 eV wider.", "The electrons with a U may settle in several states, and this is the lowest that a search found in this cell."]}, "run_times": {"this_property": ["r²SCAN single point (12 atoms, 24 k-points, spin-polarised): 18 s on 4 vCPUs (AMD EPYC).", "r²SCAN single point (12 atoms, 90 k-points, spin-polarised): 34 s on 16 vCPUs (Intel Xeon).", "r²SCAN single point with electric field gradients (12 atoms, 90 k-points, spin-polarised, 800 eV cutoff): 84 s on 16 vCPUs (Intel Xeon).", "Together these used 33 vCPU-minutes."]}}